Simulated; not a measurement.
{"formula": "La2AgAu", "space_group": "Pm", "property": "plasma frequency and Fermi velocity", "method": {"name": "r²SCAN", "program": "The DFT code and BoltzTraP2 26.3.1", "known_error": "In our tests on 28 metals, its plasma frequencies missed the measured ones by 13% in the median and were mostly too high, most of all in the magnets Fe and FeSn, at 1.7 and 2.6 times the measured."}, "notes": ["BoltzTraP2 interpolated the bands from 1295 irreducible k-points. The sums over the Fermi surface are at 300 K, without spin–orbit coupling. The plasma frequency is Drude's, unscreened. All electrons are taken to have one mean free path λ, which isn't calculated. Correlations that make electrons heavier are left out.", "The remaining notes are on the crystal's structure and ground state.", "The crystal's structure is within 0.1 Å of space group Amm2."], "caution": "The crystal's structure or ground state is in some doubt; see the notes after the results.", "structure": {"cell": {"a": 4.003, "b": 4.86, "c": 6.109, "beta": 108.49}, "sites": [["La", "1a", 0, 0, 0], ["La", "1b", 0.266, 0.5, 0.544], ["Ag", "1a", 0.7126, 0, 0.4343], ["Au", "1b", 0.5517, 0.5, 0.1073]], "relaxed_in": "r²SCAN", "starting_structure": "a calculated one from the Alexandria database"}, "values": {"plasma_frequency_eV": 3.48, "rms_fermi_velocity_1e5_m_per_s": 4.54, "resistivity_times_mean_free_path_1e-16_ohm_m2": 19.3, "lowest_plasma_frequency_eV": 3.39, "highest_plasma_frequency_eV": 3.6, "resistivity_times_mean_free_path_along_best_axis_1e-16_ohm_m2": 17.8, "resistivity_times_mean_free_path_along_worst_axis_1e-16_ohm_m2": 20.7}, "ground_state": {"method": "r²SCAN", "program": "dft", "energy_above_hull_meV_per_atom": 6, "magnetic_order": "none"}, "notes_on_the_results": {"notes": ["The plasma frequency is 3.60 eV at 4° from the normal to the bc plane, 3.45 at 4° from c and 3.39 along b, with a root mean square of 3.48. On their own k-mesh, these sums have 0.63 states per eV and atom at the Fermi level.", "The resistivity times λ is 17.8 × 10⁻¹⁶ Ω m² at 4° from a, 19.7 at 4° from the normal to the ab plane and 20.7 along b, with a harmonic mean of 19.3.", "The remaining notes are on the crystal's structure and ground state.", "Another structure of this formula, one from OQMD in space group P2_1/m, lies 6 meV per atom below the crystal."]}, "run_times": {"this_property": ["r²SCAN single point with band energies, 3 runs (4 atoms, 384 k-points): from 49 s (bands at 193 k-points) to 71 s (bands at 320 k-points) on 4 vCPUs (Intel Xeon), summing to 2.9 min.", "r²SCAN single point with band energies, 2 runs (4 atoms, 384 k-points): 26 s (bands at 508 k-points) and 37 s (bands at 1,295 k-points) on 16 vCPUs (Intel Xeon).", "BoltzTraP2, band interpolation and Boltzmann transport, 3 runs (4 atoms, 4 bands): from 4 s (193 irreducible k-points) to 9 s (1,295 irreducible k-points) on 4 vCPUs (AMD EPYC), summing to 18 s.", "Together these used 30 vCPU-minutes."]}}